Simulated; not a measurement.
{"molecule": "IrCp(py)", "what": "How (cyclopentadienyl)(pyridine)iridium ionises, takes up an electron and breaks into ions, in the gas", "formula": "C10H10IrN", "ligands": {"Cp": "cyclopentadienyl", "py": "pyridine"}, "about": "Each species is calculated as one molecule in vacuum, in its lowest form found. Molecules are chosen to fill series, and some have never been made.", "note": "IrCp(py) has 4 further Ir–C contacts at a bonding distance (2.10, 2.11, 2.12 Å).", "series": ["The ions of MCp(py), in the gas", "The ions of IrCpL (L neutral), in the gas", "Ions by the loss of Cp from MCp(py), in the gas", "Ions by the loss of Cp from IrCpL (L neutral), in the gas", "Ions by the loss of py from MCp(py), in the gas", "Ions by the loss of L from IrCpL (L neutral), in the gas"], "method": {"program": "PySCF 2.15.1, with density fitting. Our own code converges most of its orbitals, by direct minimisation, moves the atoms, and does some of its sums in a faster order.", "structures": "Relaxed in ωB97X-D3(BJ) and def2-TZVP (def2-SVP on C and H past 12 atoms), with core potentials beyond Kr, and with diffuse s and p functions for an anion. Differences of its forces gave the harmonic vibrations. Hirshfeld's charges and spins rest on spherical, spin-restricted Hartree–Fock atoms in their ground configurations, with fractional fillings.", "search": "A neutral's shapes, conformers and spins were searched with the learned potential OrbMol-v2, and then with DFT. Each ion was relaxed in its likely spins, first in def2-SVP, from the neutral's structure, from forms that the potential proposed and, with up to 8 atoms, from stretched and bent ones. It's the lowest form that any start reached, even if its bonds changed. Other isomers weren't searched for, and may lie lower. For Ir(py) and Ir(py)⁻, a low form with other bonds that the search had passed over was then tried in ωB97M-V. Whatever its spin, such a further form is given only if, with the shared terms, it's over 0.05 eV below the first in ωB97M-V, and below it in another functional too.", "energies": "Differences of single points on those structures, with all electrons and scalar relativity (X2C), in x2c-TZVPPall with diffuse s, p and d functions (on H, x2c-TZVPall with a diffuse s). Each electronic state is the lowest found in ωB97X-D3(BJ), and the other methods start from it. Open shells are unrestricted, and so is a singlet where that was found to lower it. The main method is ωB97M-V, whose VV10 term is added after convergence, and B2GP-PLYP is a double hybrid. Each species has the spin that is lowest in ωB97M-V, unless all three other functionals put another lower. PBE0, and r²SCAN more so, tend to spread a hole or an extra electron too widely, which makes such ions too stable. An anion counts only if it holds its electron, in ωB97M-V and at its own structure, since the energy of one that doesn't depends on the basis.", "shared_terms": "Every method's value includes the same spin–orbit shift, from two-component X2C with Boettger's screening, in a split-valence basis, with 30% exact and 70% non-collinear Slater exchange, whose spin part is scaled where a transition metal's spin would otherwise change. In tests that scaling itself lowered a state by up to 0.14 eV (2% of an ionisation energy), and which states had it isn't recorded. The shift can also miss much of a degenerate level's lowering, which matters most in small radicals of heavy metals. Adiabatic values and thresholds are for 0 K, with the same unscaled zero-point energies. Vertical ones have none. An affinity is positive where the anion lies below the neutral.", "neutrals_whose_search_was_refined_in_PBE0-D3(BJ)_in_dft": ["IrCp(py)", "Cp", "IrCp", "pyridine"]}, "checks_against_measurements": ["On 24 measured vertical ionisation energies of transition metals' compounds (d⁰ and d¹⁰ halides and oxides, metallocenes and two carbonyls), ωB97M-V is off by a mean of 0.22 eV (2.3%), which passes the limit of 5% that was set beforehand, as do its trends. It had no case like this one, so this counts as unchecked.", "On 23 measured adiabatic ionisation energies of transition metals' compounds (small oxides, carbonyls, Cp compounds and three monofluorides), ωB97M-V is off by a mean of 0.22 eV (2.9%), which passes the limit of 5% that was set beforehand, as do its trends. It had no case like this one, so this counts as unchecked.", "On 36 measured adiabatic electron affinities of transition metals' compounds (mostly oxides and carbonyls, with only two halides), ωB97M-V is off by a mean of 0.20 eV (9.8%), which passes the limit of 12% that was set beforehand, as do its trends. It had no case like this one, so this counts as unchecked.", "On 14 measured vertical detachment energies (two thirds of them of metal halides' closed-shell anions), ωB97M-V is off by a mean of 0.13 eV (2.7%), but that is too few to judge. It gave no value for 1 more. Its mean signed error is -2.0%, and its largest is 0.22 eV. Its differences between related molecules are 17% off, and 5 of the 5 that are clearly not zero have the right sign. The other methods' mean errors are PBE0-D3(BJ) 11.1% on 14, r²SCAN-D4 15.0% on 14, B2GP-PLYP-D3(BJ) 5.4% on 14, CCSD(T) 1.2% on 14.", "On 16 measured thresholds of dissociative ionisation (of halomethanes, three hydrides and three carbonyls), ωB97M-V is off by a mean of 0.25 eV (2.1%), which passes the limit of 3% that was set beforehand, as do its trends. It had no case like this one, so this counts as unchecked.", "Vertical affinities and the other thresholds have no check of their own."], "check_of_the_search": "120 of these molecules, of up to 25 atoms, were drawn at random and calculated again from other starts, with twice the search. Of 63 main-group ones, 59 kept their ionisation energies and adiabatic affinity within 0.05 eV (about 0.5% of an ionisation energy), and in 1 a value changed by over 0.2 eV or only one search found the ion. Of 57 with a transition metal, 54 kept their ionisation energies and adiabatic affinity within 0.05 eV (about 0.5% of an ionisation energy), and in none a value changed by over 0.2 eV or only one search found the ion.", "check_in_a_second_code": "Psi4 1.11 repeated ωB97M-V's single points for 56 small molecules drawn at random, from its own first guess and with no search for the electronic state. Of 99 adiabatic ionisation energies and affinities, 88 agree within 0.02 eV (about 0.2% of an ionisation energy, or 1% of an affinity), and 9 differ by over 0.1 eV. In 8 of those Psi4's total energies are the higher, as they would be if it stopped in a higher state. The median difference is 0.3 meV. ", "doubts": ["Some of these results are doubtful; see the notes after them."], "ionisation": {"vertical_ionisation_energy": {"eV": {"ωB97M-V": 7.46, "PBE0-D3(BJ)": 7.33, "r²SCAN-D4": 7.23, "B2GP-PLYP-D3(BJ)": 7.42}, "agreement": "They agree on its sign, and span 0.23 eV (3% of ωB97M-V's).", "of_which_eV": {"spin–orbit": -0.03}}, "adiabatic_ionisation_energy": {"eV": {"ωB97M-V": 6.7, "PBE0-D3(BJ)": 6.67, "r²SCAN-D4": 6.64, "B2GP-PLYP-D3(BJ)": 6.75}, "agreement": "They agree on its sign, and span 0.11 eV (2% of ωB97M-V's).", "of_which_eV": {"zero-point": 0.01, "spin–orbit": -0.03}}, "the_ion's_relaxation_from_the_neutral's_structure_in_ωB97M-V_eV": -0.78, "the_orbital_that_is_emptied_in_ωB97M-V": {"percent_on": {"C 2p": 55, "Ir 5d": 26, "N 2p": 12}, "rms_radius_Å": 2.1, "without_that_electron_it_is_a": "doublet"}}, "attachment": {"adiabatic_electron_affinity": {"the_ion_is": "rearranged", "eV": {"ωB97M-V": -0.08, "PBE0-D3(BJ)": 0.08, "r²SCAN-D4": 0.24, "B2GP-PLYP-D3(BJ)": -0.01}, "agreement": "They disagree on its sign, and span 0.32 eV (400% of ωB97M-V's).", "of_which_eV": {"zero-point": 0.17, "spin–orbit": -0.01}}, "anion's_vertical_detachment_energy": {"the_ion_is": "rearranged", "eV": {"ωB97M-V": 1.29, "PBE0-D3(BJ)": 1.39, "r²SCAN-D4": 1.47, "B2GP-PLYP-D3(BJ)": 1.32}, "agreement": "They agree on its sign, and span 0.18 eV (14% of ωB97M-V's).", "of_which_eV": {"spin–orbit": -0.06}}, "the_extra_electron's_orbital_in_the_relaxed_anion_in_ωB97M-V": {"percent_on": {"C 2p": 79, "Ir 5d": 19}, "rms_radius_Å": 2.3, "without_that_electron_it_is_a": "singlet"}, "notes": ["At the neutral's structure, IrCp(py)⁻ isn't bound in these calculations, so no vertical affinity is given.", "IrCp(py)⁻ has 1 stretched or broken Ir–C bond (3.07 Å).", "A spectrum is unlikely to show the adiabatic value, since that form is so unlike the neutral, and a barrier may lie between them.", "In the search's def2-SVP, the lowest form with the neutral's bonds is a doublet 0.1 eV higher, which may not be a minimum.", "In ωB97M-V the anion lies above the neutral and a free electron, so it's at best metastable.", "With its dipole of 3.5 D in ωB97M-V, the neutral may hold an electron very weakly at its own structure, farther out than these bases reach."]}, "breaking": {"a_threshold_is": "The least energy that an electron has to bring, for two parts at rest in their lowest forms. An ion can appear later than that, since no barrier or rate of breaking is calculated, and attachment happens only at the molecule's resonances, which aren't calculated either. A negative threshold means that the step gives out energy. To break a bond into neutrals or an ion pair, an electron usually has to excite the molecule first, which can take several eV more than the energy given. Only the breaks that are listed were calculated, and another, such as one within a ligand or the loss of H2 or HX, may need less.", "breaks": [{"parts": [{"species": "Ir(py)", "name": "(pyridine)iridium", "spins": {"Ir(py)": "doublet", "Ir(py)⁺": "triplet", "Ir(py)⁻": "triplet"}, "in_ωB97M-V_eV": {"adiabatic ionisation energy": 6.37, "adiabatic electron affinity, to Ir(py)⁻ (as loosely held pieces)": 0.51}, "notes": ["Ir(py)⁻ has 1 stretched or broken Ir–N bond (6.15 Å). Without the long bond, its pieces are Ir (Hirshfeld charge -0.81) and C5H5N (Hirshfeld charge -0.19).", "In the search's def2-SVP, the lowest form with the neutral's bonds is a triplet 0.1 eV higher, which may not be a minimum."]}, {"species": "Cp", "name": "cyclopentadienyl radical", "spins": {"Cp": "doublet", "Cp⁺": "triplet", "Cp⁻": "singlet"}, "in_ωB97M-V_eV": {"adiabatic ionisation energy": 8.32, "adiabatic electron affinity": 1.78}}], "thresholds": [{"bond dissociation energy at 0 K": "IrCp(py) → Ir(py) + Cp", "eV": {"ωB97M-V": 5.1, "PBE0-D3(BJ)": 5.08, "r²SCAN-D4": 4.86, "B2GP-PLYP-D3(BJ)": 5.43}, "agreement": "They agree on its sign, and span 0.57 eV (11% of ωB97M-V's).", "of_which_eV": {"zero-point": -0.18, "spin–orbit": -0.23}}, {"dissociative ionisation": "e⁻ + IrCp(py) → Ir(py)⁺ + Cp + 2 e⁻", "eV": {"ωB97M-V": 11.47, "PBE0-D3(BJ)": 11.57, "r²SCAN-D4": 11.57, "B2GP-PLYP-D3(BJ)": 11.99}, "agreement": "They agree on its sign, and span 0.52 eV (5% of ωB97M-V's).", "of_which_eV": {"zero-point": -0.17, "spin–orbit": -0.25}, "dissociation_energy_of_IrCp(py)⁺_into_these_in_ωB97M-V_eV": 4.77}, {"dissociative ionisation": "e⁻ + IrCp(py) → Ir(py) + Cp⁺ + 2 e⁻", "eV": {"ωB97M-V": 13.42, "PBE0-D3(BJ)": 13.32, "r²SCAN-D4": 13.06, "B2GP-PLYP-D3(BJ)": 13.62}, "agreement": "They agree on its sign, and span 0.56 eV (4% of ωB97M-V's).", "of_which_eV": {"zero-point": -0.1, "spin–orbit": -0.23}, "dissociation_energy_of_IrCp(py)⁺_into_these_in_ωB97M-V_eV": 6.72}, {"dissociative attachment": "e⁻ + IrCp(py) → Ir(py)⁻ (as loosely held pieces) + Cp", "eV": {"ωB97M-V": 4.58, "PBE0-D3(BJ)": 4.62, "r²SCAN-D4": 4.48, "B2GP-PLYP-D3(BJ)": 4.96}, "agreement": "They agree on its sign, and span 0.48 eV (10% of ωB97M-V's).", "of_which_eV": {"zero-point": -0.25, "spin–orbit": -0.23}, "dissociation_energy_of_IrCp(py)⁻_into_these_in_ωB97M-V_eV": 4.51}, {"dissociative attachment": "e⁻ + IrCp(py) → Ir(py) + Cp⁻", "eV": {"ωB97M-V": 3.32, "PBE0-D3(BJ)": 3.35, "r²SCAN-D4": 3.17, "B2GP-PLYP-D3(BJ)": 3.6}, "agreement": "They agree on its sign, and span 0.43 eV (13% of ωB97M-V's).", "of_which_eV": {"zero-point": -0.18, "spin–orbit": -0.23}, "dissociation_energy_of_IrCp(py)⁻_into_these_in_ωB97M-V_eV": 3.24}, {"ion pair": "e⁻ + IrCp(py) → Ir(py)⁺ + Cp⁻ + e⁻", "eV": {"ωB97M-V": 9.69, "PBE0-D3(BJ)": 9.84, "r²SCAN-D4": 9.88, "B2GP-PLYP-D3(BJ)": 10.16}, "agreement": "They agree on its sign, and span 0.47 eV (5% of ωB97M-V's).", "of_which_eV": {"zero-point": -0.17, "spin–orbit": -0.25}}]}, {"parts": [{"species": "IrCp", "name": "(cyclopentadienyl)iridium", "spins": {"IrCp": "triplet", "IrCp⁺": "doublet", "IrCp⁻": "quartet"}, "in_ωB97M-V_eV": {"adiabatic ionisation energy": 6.4, "adiabatic electron affinity": 1.08}}, {"species": "pyridine", "name": "pyridine", "spins": {"pyridine": "singlet", "pyridine⁺": "doublet"}, "in_ωB97M-V_eV": {"adiabatic ionisation energy": 9.12}, "notes": ["No form of pyridine⁻ was found that holds its electron and lies less than 1 eV above pyridine, in ωB97X-D3(BJ) and without zero-point energy."]}], "thresholds": [{"bond dissociation energy at 0 K": "IrCp(py) → IrCp + pyridine", "eV": {"ωB97M-V": 3.53, "PBE0-D3(BJ)": 3.61, "r²SCAN-D4": 3.53, "B2GP-PLYP-D3(BJ)": 3.9}, "agreement": "They agree on its sign, and span 0.37 eV (10% of ωB97M-V's).", "of_which_eV": {"zero-point": -0.12, "spin–orbit": -0.07}}, {"dissociative ionisation": "e⁻ + IrCp(py) → IrCp⁺ + pyridine + 2 e⁻", "eV": {"ωB97M-V": 9.92, "PBE0-D3(BJ)": 10.05, "r²SCAN-D4": 10.13, "B2GP-PLYP-D3(BJ)": 10.25}, "agreement": "They agree on its sign, and span 0.33 eV (3% of ωB97M-V's).", "of_which_eV": {"zero-point": -0.1, "spin–orbit": -0.06}, "dissociation_energy_of_IrCp(py)⁺_into_these_in_ωB97M-V_eV": 3.22}, {"dissociative ionisation": "e⁻ + IrCp(py) → IrCp + pyridine⁺ + 2 e⁻", "eV": {"ωB97M-V": 12.65, "PBE0-D3(BJ)": 12.56, "r²SCAN-D4": 12.35, "B2GP-PLYP-D3(BJ)": 13.03}, "agreement": "They agree on its sign, and span 0.68 eV (5% of ωB97M-V's).", "of_which_eV": {"zero-point": -0.17, "spin–orbit": -0.07}, "dissociation_energy_of_IrCp(py)⁺_into_these_in_ωB97M-V_eV": 5.95}, {"dissociative attachment": "e⁻ + IrCp(py) → IrCp⁻ + pyridine", "eV": {"ωB97M-V": 2.45, "PBE0-D3(BJ)": 2.51, "r²SCAN-D4": 2.33, "B2GP-PLYP-D3(BJ)": 2.76}, "agreement": "They agree on its sign, and span 0.43 eV (18% of ωB97M-V's).", "of_which_eV": {"zero-point": -0.13, "spin–orbit": 0.01}, "dissociation_energy_of_IrCp(py)⁻_into_these_in_ωB97M-V_eV": 2.37}, {"ion pair": "e⁻ + IrCp(py) → IrCp⁻ + pyridine⁺ + e⁻", "eV": {"ωB97M-V": 11.57, "PBE0-D3(BJ)": 11.45, "r²SCAN-D4": 11.14, "B2GP-PLYP-D3(BJ)": 11.89}, "agreement": "They agree on its sign, and span 0.75 eV (6% of ωB97M-V's).", "of_which_eV": {"zero-point": -0.19, "spin–orbit": 0.01}}]}], "notes": ["In ωB97M-V the lowest dissociative ionisation here is e⁻ + IrCp(py) → IrCp⁺ + pyridine + 2 e⁻, at 9.92 eV. It's the lowest in the other methods too.", "In ωB97M-V the lowest dissociative attachment here is e⁻ + IrCp(py) → IrCp⁻ + pyridine, at 2.45 eV. It's the lowest in the other methods too."]}, "structures": [{"species": "IrCp(py)", "spin": "singlet", "in_ωB97X-D3(BJ)": {"parts": [{"part": "Ir", "count": 1, "Hirshfeld_charge_e": 0.16}, {"part": "Cp", "count": 1, "distances_Å": {"Ir–C": [2.185, 2.186, 2.197, 2.266, 2.28]}, "Hirshfeld_charge_e": 0.02}, {"part": "py", "count": 1, "distances_Å": {"Ir–N": 3.021}, "Hirshfeld_charge_e": -0.18}], "angles_degrees": {"Cp–Ir–N": [144]}, "zero_point_energy_eV": 4.809, "atoms_Å": "Ir 0.000 0.000 0.000; C 0.736 2.034 -0.721; C 1.809 1.226 -0.227; C 1.918 0.050 -1.046; C 0.854 0.117 -2.009; C 0.141 1.347 -1.817; H 0.419 2.993 -0.314; H 2.461 1.479 0.609; H 2.674 -0.729 -0.967; H 0.647 -0.624 -2.779; H -0.711 1.687 -2.403; C -0.096 -2.107 2.079; C -0.084 -0.616 2.024; C -1.360 -0.034 1.602; C -1.914 -0.734 0.488; C -1.051 -1.834 0.073; N -0.595 -2.749 1.104; H 0.241 -2.646 2.975; H 0.480 -0.080 2.793; H -1.818 0.852 2.045; H -2.829 -0.425 -0.019; H -1.293 -2.334 -0.869"}}, {"species": "IrCp(py)⁺", "spin": "doublet", "⟨S²⟩_in_ωB97M-V": 0.76, "starts_relaxed": {"by the learned potential": 32, "by DFT": 3}, "in_ωB97X-D3(BJ)": {"parts": [{"part": "Ir", "count": 1, "Hirshfeld_charge_e": 0.26, "Hirshfeld_spin": 0.41}, {"part": "Cp", "count": 1, "distances_Å": {"Ir–C": [2.176, 2.183, 2.207, 2.208, 2.224]}, "Hirshfeld_charge_e": 0.38, "Hirshfeld_spin": 0.21}, {"part": "py", "count": 1, "distances_Å": {"Ir–N": 2.74}, "Hirshfeld_charge_e": 0.36, "Hirshfeld_spin": 0.39}], "angles_degrees": {"Cp–Ir–N": [144]}, "zero_point_energy_eV": 4.822, "atoms_Å": "Ir 0.000 0.000 0.000; C 0.264 0.798 -2.015; C 0.248 1.912 -1.108; C 1.335 1.746 -0.198; C 2.033 0.539 -0.556; C 1.398 -0.024 -1.708; H -0.444 0.629 -2.826; H -0.479 2.723 -1.104; H 1.595 2.414 0.623; H 2.916 0.142 -0.055; H 1.697 -0.933 -2.230; C 0.129 -1.347 1.732; C -0.700 -0.223 2.040; C -1.814 -0.016 1.181; C -1.977 -0.970 0.127; C -1.385 -2.289 0.298; N -0.364 -2.491 1.081; H 1.063 -1.493 2.280; H -0.440 0.482 2.832; H -2.471 0.849 1.285; H -2.763 -0.829 -0.617; H -1.780 -3.147 -0.261"}}, {"species": "IrCp(py)⁻", "spin": "doublet", "⟨S²⟩_in_ωB97M-V": 0.78, "starts_relaxed": {"by the learned potential": 28, "by DFT": 3}, "in_ωB97X-D3(BJ)": {"parts": [{"part": "Ir", "count": 1, "Hirshfeld_charge_e": 0.08, "Hirshfeld_spin": 0.25}, {"part": "Cp", "count": 1, "distances_Å": {"Ir–C": [2.229, 2.229, 2.253, 2.254, 2.283]}, "Hirshfeld_charge_e": -0.4, "Hirshfeld_spin": 0.08}, {"part": "py", "count": 1, "distances_Å": {"Ir–N": 3.488}, "Hirshfeld_charge_e": -0.68, "Hirshfeld_spin": 0.67}], "angles_degrees": {"Cp–Ir–N": [144]}, "zero_point_energy_eV": 4.639, "atoms_Å": "Ir 0.000 0.000 0.000; C 2.214 0.551 -0.094; C 1.675 0.403 -1.414; C 0.670 1.408 -1.627; C 0.537 2.150 -0.407; C 1.462 1.593 0.541; H 3.014 -0.039 0.352; H 2.009 -0.324 -2.155; H 0.130 1.588 -2.557; H -0.123 3.001 -0.234; H 1.603 1.940 1.566; C -0.806 -1.808 2.344; C -1.267 -0.630 1.632; C -1.815 -0.784 0.278; C -1.045 -1.854 -0.370; C -0.593 -2.979 0.428; N -0.499 -2.970 1.761; H -0.663 -1.755 3.433; H -1.659 0.179 2.263; H -2.786 -0.402 -0.064; H -1.250 -2.077 -1.425; H -0.270 -3.901 -0.077"}}], "notes_on_the_results": {"doubts": ["In the reference determinant of B2GP-PLYP-D3(BJ), Ir(py) is a mixture of spins (⟨S²⟩ is 0.92, against 0.75 for a pure doublet), which makes B2GP-PLYP-D3(BJ) less sure.", "The methods disagree on the spin of Ir(py)⁻: the singlet is lower in PBE0-D3(BJ) and r²SCAN-D4, by up to 0.61 eV. The relaxed Ir(py)⁻ is taken as the triplet in every method."]}, "run_times": ["ωB97X-D3(BJ) relaxations of a neutral species, with its vibrations, and its single points in four functionals and with spin–orbit coupling, and its ions at that structure, its Hartree–Fock orbitals and its dipole in small fields, in PySCF (22 atoms): 1,276 s on 16 vCPUs (AMD EPYC).", "search over the ions' shapes, conformers and spins, with the learned potential OrbMol-v2, 5 runs (10 to 22 atoms): 28 to 291 s each on 4 vCPUs (AMD EPYC).", "ωB97X-D3(BJ) relaxations of a cation, with its vibrations, and its single points in four functionals and with spin–orbit coupling, in PySCF (22 atoms): 1,576 s on 16 vCPUs (AMD EPYC).", "ωB97X-D3(BJ) relaxations of an anion, with its vibrations, and its single points in four functionals and with spin–orbit coupling, in PySCF (22 atoms): 2,618 s on 16 vCPUs (AMD EPYC).", "search over shapes, conformers and spins, with the learned potential OrbMol-v2 (12 atoms): 40 s on 4 vCPUs (AMD EPYC).", "ωB97X-D3(BJ) relaxations of a neutral species, with its vibrations, and its single points in four functionals and with spin–orbit coupling, and its ions at that structure, its Hartree–Fock orbitals and its dipole in small fields, in PySCF, 3 runs (11 to 12 atoms): 1,225 to 2,648 s each on 8 vCPUs (AMD EPYC, Intel Xeon).", "ωB97X-D3(BJ) relaxations of a cation, with its vibrations, and its single points in four functionals and with spin–orbit coupling, in PySCF, 2 runs (11 to 12 atoms): 1,008 to 1,511 s each on 8 vCPUs (AMD EPYC).", "ωB97X-D3(BJ) relaxations of an anion, with its vibrations, and its single points in four functionals and with spin–orbit coupling, in PySCF, 2 runs (11 to 12 atoms): 1,280 to 2,594 s each on 8 vCPUs (AMD EPYC).", "ωB97X-D3(BJ) relaxations of an anion, with a single point in ωB97M-V, in PySCF (12 atoms): 100 s on 8 vCPUs (AMD EPYC).", "ωB97X-D3(BJ) relaxations of a neutral species, with its vibrations, and its single points in four functionals and with spin–orbit coupling, and its ions at that structure, its Hartree–Fock orbitals and its dipole in small fields, in PySCF, 2 runs (10 to 11 atoms): 519 to 590 s each on 4 vCPUs (AMD EPYC).", "ωB97X-D3(BJ) relaxations of a cation, with its vibrations, and its single points in four functionals and with spin–orbit coupling, in PySCF, 2 runs (10 to 11 atoms): 537 to 1,861 s each on 4 vCPUs (AMD EPYC, Intel Xeon).", "ωB97X-D3(BJ) relaxations of an anion, with its vibrations, and its single points in four functionals and with spin–orbit coupling, in PySCF (10 atoms): 441 s on 4 vCPUs (AMD EPYC).", "ωB97X-D3(BJ) relaxations of an anion, in PySCF (11 atoms): 216 s on 4 vCPUs (AMD EPYC)."]}